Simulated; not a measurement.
{"formula": "CaSc2S4", "space_group": "Fd-3m", "property": "orbital make-up of the electronic states", "method": {"name": "r²SCAN, with Löwdin's projections of the states", "program": "our DFT code", "known_error": "In our tests on 61 crystals, our DFT code and VASP agreed within 0.05 eV on a centre and 1 point on a share nine times in ten, but another choice of orbitals often changes a share by 10 to 60% of itself, and typically moves a centre by 0.1 eV, or by 0.3 for an early metal's d and 0.7 for a metal's p."}, "notes": ["Our DFT code projects the states on free atoms' orbitals, made orthogonal by Löwdin's method, and our own script averages over energy, so counts and shares are approximate.", "A shell's centre is the mean energy of the middle 80% of its filled states, over all its element's atoms, and its marks are the means around their 10% and 90% points. Its count includes its share of the bonds, so a formally empty shell has one too.", "Energies are from the valence-band top, and states are counted down to −17 eV. A shell may have gaps between its marks, so its centre is a mean and needn't be a level. Weight in a distant band can pull a mark far out, and the centre too.", "The shares of the highest filled and the lowest empty state are means over any states that are degenerate with them. Those within 0.3 eV can differ, since a flatter band nearby can outweigh that state.", "The rest of the states lies in shells that aren't named, such as most elements' outer s, or in no orbital, as between the atoms. Most metals' empty p shells aren't projected on, so their neighbours' counts and shares take in part of that weight.", "The empty d shell of Ca is projected on for the shares, and not for the counts.", "The d shells of Ca and Sc are wide enough to take in part of the neighbours' states, so their weight in the filled states can be too high.", "The remaining notes are on the crystal's structure and ground state.", "The gap in r²SCAN is typically 20 to 30% too narrow, by our tests."], "structure": {"origin_choice": 2, "cell": {"a": 11.017}, "sites": [["Ca", "8a", 0.125, 0.125, 0.125], ["Sc", "16d", 0.5, 0.5, 0.5], ["S", "32e", 0.2643, 0.2643, 0.2643]], "relaxed_in": "r²SCAN", "starting_structure": "a guess, made by putting other elements into another crystal's structure, and relaxing or resizing it with learned potentials"}, "values": {"filled_shells": {"Sc 3d": {"electrons_per_atom": 1.5, "centre_eV": null, "lower_mark_eV": null, "upper_mark_eV": -1.0}, "S 3p": {"electrons_per_atom": 5.0, "centre_eV": -1.57, "lower_mark_eV": -2.9, "upper_mark_eV": -0.4}}, "shares_within_0.3_eV_of_the_valence_band_top_percent": {"S 3p": 92, "Ca 3d": 4, "Sc 3d": 3, "the rest": 2}, "shares_within_0.3_eV_of_the_conduction_band_bottom_percent": {"Sc 3d": 88, "Ca 3d": 4, "S 3p": 3, "the rest": 4}, "shares_of_the_highest_filled_state_percent": {"S 3p": 92, "Ca 3d": 7, "the rest": 2}, "shares_of_the_lowest_empty_state_percent": {"Sc 3d": 90, "Ca 3d": 5, "S 3p": 1, "the rest": 4}}, "ground_state": {"method": "r²SCAN", "program": "our DFT code", "energy_above_hull_meV_per_atom": 75, "magnetic_order": "none"}, "notes_on_the_results": {"notes": ["Part of Sc 3d lies far down, among the s bands, which pull its lower mark down to −8.5 eV, and can pull its centre too, which comes out at −2.18 eV, so neither is given as a value.", "The remaining notes are on the crystal's structure and ground state.", "The crystal lies 75 meV per atom above another structure of this formula, a measured one (COD 2106988) in space group Pnma."]}, "run_times": {"this_property": ["Our DFT code, r²SCAN single point with density of states, 2 runs (14 atoms, 4×4×4 k-mesh, 9×9×9 k-mesh for the density of states): 9 s each on 16 vCPUs (AMD EPYC).", "Of these, the runs added for the analysis of the shells (methods run: r²SCAN) used 2.4 vCPU-minutes.", "Of these, the runs added for the analysis of the band edges (methods run: r²SCAN) used 2.4 vCPU-minutes.", "A calculation may also rest on runs that weren't added for it."]}}